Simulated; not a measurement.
{"formula": "YRuIrGe2", "space_group": "I-4m2", "property": "electric field gradients and quadrupole couplings", "method": {"name": "r²SCAN", "program": "dft", "known_error": "These runs use's own PAW data, which differ from the ground state's."}, "notes": ["The gradients are for atoms at rest. Vzz is the tensor's principal value of largest size. A coupling is the size of eQVzz/h, for the isotope's tabulated quadrupole moment Q (Stone, IAEA, INDC(NDS)-0833, 2021).", "Spin–orbit coupling is left out, which can move the gradients at and beside Ir. In our tests it moved some heavy elements' by next to nothing, and Bi's in Bi₂Se₃ by over half."], "caution": "Some of these results are doubtful; see the notes after them.", "values": {"sites": {"Y": {"Vzz_1e21_V_per_m2": -6.5, "asymmetry": 0.0}, "Ru": {"Vzz_1e21_V_per_m2": null}, "Ir": {"Vzz_1e21_V_per_m2": 8.04, "asymmetry": 0.0, "Vzz_axis": "along c", "isotope": "191Ir", "quadrupole_coupling_size_MHz": 159, "highest_NQR_line_MHz": 79.3}, "Ge": {"Vzz_1e21_V_per_m2": 4.59, "asymmetry": 0.48, "isotope": "73Ge", "quadrupole_coupling_size_MHz": 21.7, "highest_NQR_line_MHz": 3.55}}}, "structure": {"cell": {"a": 4.193, "c": 9.994}, "sites": [["Y", "2a", 0, 0, 0], ["Ru", "2c", 0, 0.5, 0.25], ["Ir", "2d", 0, 0.5, 0.75], ["Ge", "4e", 0, 0, 0.3739]], "relaxed_in": "r²SCAN", "starting_structure": "a calculated one from the Alexandria database"}, "ground_state": {"method": "r²SCAN", "program": "dft", "energy_above_hull_meV_per_atom": 0, "magnetic_order": "none"}, "notes_on_the_results": {"notes": ["In 10²¹ V/m², Vzz comes out as −0.02 (asymmetry 0.00) at Ru. That isn't given as a value, since it changes much with the k-points.", "By Löwdin's projections in the DFT code, Ir's d orbitals hold 8.11 electrons, and dxy + dx²−y² − (dxz + dyz)/2 − dz² is −0.13, with z along the axis of Vzz. These counts move charge from anions to cations, so they compare only between sites with like neighbours, and to about 0.03 electron. A positive imbalance makes Vzz more positive, but uneven p orbitals, which aren't counted, often outweigh it.", "The gradient at Ir is less sure than the known error says.", "At Y and Ge, a coarser mesh of k-points may change the gradient by up to a quarter, or by 0.04 × 10²¹ V/m² where it is small."]}, "run_times": {"this_property": ["r²SCAN single point with electric field gradients (5 atoms, 4,500 k-points): 1.9 min on 4 vCPUs (Intel Xeon).", "r²SCAN single point with electric field gradients on a coarser k-mesh as a check (5 atoms, 2,025 k-points): 25 s on 4 vCPUs (Intel Xeon).", "r²SCAN single point (5 atoms, 972 k-points): 16 s on 4 vCPUs (AMD EPYC).", "Together these used 10 vCPU-minutes."]}}